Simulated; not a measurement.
{"formula": "Sr(NO3)2", "space_group": "Pa-3", "property": "the electronic and static permittivities, Born charges and optical vibrations at Γ", "method": {"name": "the dielectric response, starting from the crystal as relaxed in B3LYP", "program": "our DFT code", "run_in": "B3LYP", "as_run": ["Our DFT code calculated the response to a field and the vibrations at Γ by perturbation theory in B3LYP, for the relaxed crystal."], "by_quantity": ["birefringence: B3LYP, of the electrons alone, at long wavelengths; in size", "refractive index: B3LYP, of the electrons alone, at long wavelengths"], "in_general": "Perturbation theory gives the electronic permittivity and, except in most magnets, the Born charges. Where it can't take the ground state's functional, another stands in. Harmonic vibrations give the ions' part. Against measurements, r²SCAN's electronic permittivity was typically 5% off (HSE06's 2%), at worst 31% high or 66% low, and the top frequency 3%. Across 120 crystals, r²SCAN's static permittivity was typically 4% off below 20, and 21% above. Our DFT code gives the electrons' response and force constants. A repeat uses VASP. Our own scripts take slopes where runs give only forces or Berry phases, impose symmetry and sum rules, find the modes, and apply Gonze and Lee's formulas."}, "notes": ["Our DFT code calculated the response to a field and the vibrations at Γ by perturbation theory in B3LYP, for the relaxed crystal."], "structure": {"cell": {"a": 7.923}, "sites": [["Sr", "4a", 0, 0, 0], ["N", "8c", 0.3412, 0.3412, 0.3412], ["O", "24d", 0.0306, 0.7308, 0.7849]], "relaxed_in": "B3LYP", "starting_structure": "a measured one from the Crystallography Open Database"}, "values": {"electronic_permittivity": 2.34, "static_permittivity": 6.5, "refractive_index": 1.529, "birefringence": 0, "lowest_optical_vibration_at_Γ_in_cm⁻¹": 44, "highest_vibration_at_Γ_without_the_longitudinal_shift_in_cm⁻¹": 1465, "highest_vibration_at_Γ_with_the_longitudinal_shift_in_cm⁻¹": 1484}, "notes_on_the_results": {"notes": ["Electronic permittivity ε∞, with the ions held: 2.34. Well below the gap and above the vibrations, the mean gives a refractive index of 1.529.", "Born charges in e, as means over directions: Sr +2.47 (principal values +2.11, +2.65 and +2.65), N +1.98 (principal values +0.29, +2.83 and +2.83), O −1.07 (principal values −1.89, −0.96 and −0.37).", "Static permittivity, with the ions free and the cell held: 6.54. Of the 4.20 that the ions add to the mean, 1.32 comes from the vibration at 143 cm⁻¹ (kinetic energy 51% O, 35% Sr and 13% N), 0.93 from that at 107 cm⁻¹ (61% O, 27% Sr and 12% N) and 0.65 from that at 90 cm⁻¹ (56% Sr and 43% O). The lowest vibration that adds 0.1 or more is at 44 cm⁻¹ (53% O and 38% Sr), and adds 0.41. The polar vibrations' mean frequency, weighted by what each adds and taken over inverse squares, is 93 cm⁻¹.", "Optical vibrations at Γ, without the longitudinal shift, run from 44 to 1465 cm⁻¹, and number 105. The lowest one's kinetic energy is 53% O and 38% Sr, and the highest one's 71% N and 29% O. With the field that a long polar wave brings, the highest frequency in any direction is 1484 cm⁻¹."]}, "run_times": {"this_calculation": ["Our DFT code, B3LYP DFPT Γ-point phonons with their ground state (36 atoms, 3×3×3 k-mesh): 22 min on 32 vCPUs (AMD EPYC).", "Our DFT code, B3LYP single point (36 atoms, 2×2×2 k-mesh): 45 s on 16 vCPUs (AMD EPYC).", "Our DFT code, B3LYP DFPT permittivity and Born charges with their ground state (36 atoms, 2×2×2 k-mesh): 2.6 min on 16 vCPUs (AMD EPYC).", "Together these used 12 vCPU-hours."]}}